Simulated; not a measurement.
{"formula": "NbCoCuAl", "space_group": "F-43m", "property": "magnetocrystalline anisotropy and orbital moments", "method": {"name": "r²SCAN with spin–orbit coupling, in the projected form, by second variation, summed by tetrahedra", "program": "dft", "known_error": "On 20 ferromagnetic metals in our tests, given their measured structures and orders, it had the measured easy direction for 16 and the anisotropy constant within a factor of two for 10, but another order can reverse its sign. r²SCAN has no unique form for spins that can tilt. On 60 random magnets with small cells, in the DFT code but with smearing, older PAW data and coarser k-meshes, the spin–orbit part in its multicollinear form, which we trust less, differed from the projected form's by a median of 21%, and had the other sign for 6. In the projected form, second variation came within 10% of self-consistent runs for 56 of the 58 of those that had both."}, "notes": ["In the calculated order, spins are opposed in half of the Co–Co pairs at 4.23 Å and in all at 5.99 Å. The real crystal's pattern can be another.", "The anisotropy is for 0 K, and includes the dipolar energy. We haven't tested the orbital moments against measurements.", "The remaining notes are on the crystal's structure and ground state.", "r²SCAN puts the magnetic metals Cr, Fe and Co too low in energy beside many of their compounds, so one that has been made can seem unstable, most of all where that element is among its competing phases."], "caution": "The crystal's structure or ground state is in some doubt; see the notes after the results.", "structure": {"cell": {"a": 5.989}, "sites": [["Nb", "4a", 0, 0, 0], ["Co", "4c", 0.25, 0.25, 0.25], ["Cu", "4d", 0.75, 0.75, 0.75], ["Al", "4b", 0.5, 0.5, 0.5]], "relaxed_in": "r²SCAN", "starting_structure": "a calculated one from the Open Quantum Materials Database"}, "values": {"anisotropy_constant_MJ_per_m3": -0.31, "anisotropy_energy_meV_per_magnetic_atom": -0.1, "easy_plane_at_right_angles_to": "[1 −1 1]", "direction_is_clear_of_the_k_point_error": true, "orbital_moments_μB": {"spins along [1 −1 1]": {"Nb": -0.012, "Co": 0.039}, "spins along [110]": {"Nb": 0.001, "Co": 0.045}}}, "ground_state": {"method": "r²SCAN", "program": "dft", "energy_above_hull_meV_per_atom": 110, "magnetic_order": "antiferromagnetic"}, "notes_on_the_results": {"notes": ["Spin–orbit coupling is added to the collinear state by second variation. In r²SCAN the spin moments within atomic spheres are Co ±1.07 μB.", "The spins lie in the plane at right angles to [1 −1 1]. Along [1 −1 1] they cost 0.104 meV per magnetic atom more, so K = −0.312 MJ/m³, to within about 0.004 from the k-points and how they are summed. The order has less symmetry than the crystal, and this is for the domain whose spins are reversed by the shortest step along [101] and kept by that along [011].", "In meV per magnetic atom, the energy along [110] less that along [1 −1 1] is made of −0.102 from spin–orbit coupling in second variation with smearing, +0.002 from removing the smearing and −0.005 from the dipolar fields between the atoms (without a sample's shape). Half the change in each element's spin–orbit energy is Nb +0.008, Co −0.080, Cu −0.030, Al +0.002. That splits what two elements cause together equally between them, and would add up to the first part if second order were exact.", "Orbital moments are means over a site's atoms, projected on orthogonalised (Löwdin) atomic orbitals, in second variation, and positive where parallel to the atom's spin.", "The dipolar part is summed over the spin density of the run without spin–orbit coupling. It leaves out each atom's field on itself, taking an atom to be all the points that lie nearest to it.", "In its projected form, r²SCAN sees the spin density only along the direction that is being tested, so a tilt of the spins away from that direction has no exchange field.", "The finest k-mesh has 3,136 points. The directions' energies are summed on it by tetrahedra, which have no smearing but converge more slowly with the k-mesh. The density, the spin and orbital moments and the elements' shares have a Gaussian smearing of 0.1 eV. The PAW data and the cutoff, of 561 eV, are the defaults of the DFT code.", "The remaining notes are on the crystal's structure and ground state.", "Only some starts reach its moments, and DFT often gives such a metal moments that the real one lacks, so this one's may not be real.", "In its magnetic order, a distortion shifts atoms by up to 0.01 Å, which is averaged out in the structure that is given."]}, "run_times": {"this_property": ["r²SCAN single point (8 atoms, 392 k-points, spin-polarised): 13 s on 4 vCPUs (Intel Xeon).", "NumPy and SciPy, dipolar sum over the spin density: 2 s on 4 vCPUs (Intel Xeon).", "r²SCAN single point with force-theorem magnetic anisotropy, continued from the converged state, 2 runs (8 atoms, 392 k-points, spin-polarised): 44 s and 2.6 min (3,136-point k-mesh for the non-self-consistent bands) on 4 vCPUs (Intel Xeon).", "Together these used 14 vCPU-minutes."]}}